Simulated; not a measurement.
{"formula": "Ag4Au5In", "space_group": "P4/mmm", "property": "optical response and colour of a metal", "method": {"name": "r²SCAN", "program": "dft", "known_error": "In our tests on 21 metals, its reflectance near 633 nm missed the measured one by 4 percentage points in the median, but by 19 to 28 in copper, TiN and AuAl₂, and in an earlier test by 38 in VN."}, "notes": ["The spectrum is that of independent particles, without local fields or spin–orbit coupling. The free electrons' damping isn't calculated, but taken as 0.1 eV. The transitions between bands are smeared by 0.1 eV, and their lifetimes, which would smooth peaks and dips, are left out.", "A reflectance is a flat surface's at normal incidence, and the colour is that of its mirror reflection in daylight. They and ε are means over polarisations. The film is free-standing and has that mean ε, and the sunlight is AM1.5G. The sphere is far smaller than the wavelength, and a value for a range is a mean over photon energy.", "r²SCAN puts the filled d bands of Ag and Au too high, so any transitions from them begin too low, in a true metal by some tenths of an eV.", "The lowest plasmon is taken as the first energy at which ε₁ rises through zero with an ε₂ under 2, or under 5 if that zero is sharp."], "structure": {"cell": {"a": 3.532, "c": 14.484}, "sites": [["Ag", "2g", 0, 0, 0.0984], ["Ag", "2g", 0, 0, 0.2955], ["Au", "1c", 0.5, 0.5, 0], ["Au", "2h", 0.5, 0.5, 0.1966], ["Au", "2h", 0.5, 0.5, 0.396], ["In", "1b", 0, 0, 0.5]], "relaxed_in": "r²SCAN", "starting_structure": "a calculated one from the Alexandria database"}, "values": {"unscreened_plasma_energy_of_free_electrons_eV": 7.79, "polarisation_of_plasmon_and_onset": "none, as they are those of the mean ε", "lowest_plasmon_eV": null, "interband_onset_eV": null, "reflectance_percent": {"450 nm": 62, "550 nm": 84, "633 nm": 88, "650 nm": 89}, "permittivity_at_633_nm": {"ε1": -19, "ε2": 5.7}, "interband_ε2": {"0.5 eV": 69, "0.75 eV": 38, "1 eV": 24, "1.25 eV": 15, "1.5 eV": 13, "2 eV": 4.8, "3 eV": 5.1, "5 eV": 4.1}, "plasmonic_quality_−ε1/ε2_at_633_nm": 3.3, "colour_CIELAB": {"L*": 93, "a*": -2, "b*": 15, "C*": 16}, "sunlight_absorbed_by_an_opaque_piece_percent": 17, "daylight_through_a_10_nm_film_percent": 44, "width_of_hyperbolic_range_eV": 0.0, "absorption_of_a_small_sphere_in_water_um2_per_um3": {"400 to 700 nm": 28, "700 to 1350 nm": 1.5}, "mean_interband_ε2_from_800_to_2500_nm": 28}, "ground_state": {"method": "r²SCAN", "program": "dft", "energy_above_hull_meV_per_atom": 46, "magnetic_order": "none"}, "notes_on_the_results": {"notes": ["The mean ε₁ first rises through zero at 5.94 eV, but with an ε₂ of 3.6 that is too damped to count as a plasmon. With such a loss a zero counts only if its width is under a fifth of its energy, and this one's width is more than that energy. The mean ε has no plasmon up to 22 eV.", "Up to 8 eV, the mean ε₂ of the transitions between bands has a local peak of 5.1 at 3.0 eV. It is already over 1 at 0.3 eV, the lowest energy that is looked at, so no onset is given.", "The absorption of a small sphere of it in water has no strong, clear peak between 0.5 and 5 eV, but rises to 87 μm² per μm³ by 5 eV. The sphere's plasmon needs ε₁ near −3.5 and a small ε₂.", "From 6.54 eV to 6.82 eV, ε₁ is negative for one polarisation and positive for another. But to count as hyperbolic it has to be larger in size than ε₂ in both, and no such range is 0.05 eV wide. Within that stretch it comes nearest at 6.68 eV, where ε is −0.05 + 3.4i across c and 0.06 + 3.7i along c."]}, "run_times": {"this_property": ["r²SCAN single point with independent-particle optics (10 atoms, 324 k-points, 162-point k-mesh for the optics, 149 bands, k·p interpolation between the k-points): 2.0 min on 4 vCPUs (Intel Xeon)."]}}